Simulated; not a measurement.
{"formula": "C10H6Cl2N2O2", "space_group": "P2_1/c", "property": "relaxed structure and formation energy", "method": {"name": "r²SCAN+rVV10", "program": "dft", "known_error": "On molecular and organic crystals with hydrogen in our tests, none with a Hubbard U, it put 14 formation energies 0.1 eV per atom below their measured enthalpies, and made volumes 5% too small, on average. Its competing phases and elements may have used any of our builds. Put on one zero, their energies agreed within 0.13 meV per atom in nine of ten, but about one magnetic run in fifty ended in another state."}, "notes": ["The hull is built from a list of measured and predicted phases of these elements, in the same method. Most of those were relaxed by a learned potential and then loosely by DFT, which in a few left the potential's cell as it was.", "The formation energy leaves out zero-point energy, which matters with so much hydrogen.", "The cohesive energy is relative to free atoms, and not to free molecules.", "An organic compound can lie far above the hull and still keep, since its bonds change only over high barriers.", "The groups are judged by their atoms' distances, and leave out bonds to metals.", "A label such as C1 counts that element's sites, in the structure's order.", "The formation energy is relative to graphite, H₂ molecules, O₂ molecules, N₂ molecules and Cl₂ molecules.", "Our list of phases has no other structure of this formula, so none was compared.", "In a crystal of molecules, the gap in r²SCAN+rVV10 was typically 35 to 45% narrower than by G₀W₀ in our tests."], "structure": {"cell": {"a": 7.307, "b": 4.299, "c": 17.204, "beta": 113.64}, "sites": [["C", "4e", 0.0141, 0.098, 0.078], ["C", "4e", 0.1381, 0.7, 0.4986], ["C", "4e", 0.1602, 0.6119, 0.5789], ["C", "4e", 0.1699, 0.5873, 0.8908], ["C", "4e", 0.2682, 0.108, 0.3487], ["H", "4e", 0.1598, 0.2138, 0.2911], ["H", "4e", 0.2766, 0.6966, 0.6367], ["H", "4e", 0.3651, 0.2194, 0.8918], ["O", "4e", 0.2565, 0.5989, 0.9775], ["N", "4e", 0.0127, 0.7413, 0.3552], ["Cl", "4e", 0.4255, 0.6326, 0.8142]], "relaxed_in": "r²SCAN+rVV10", "before_relaxation": {"source": "a measured one from the Crystallography Open Database", "space_group": "P2_1/c", "cell": {"a": 7.458, "b": 4.364, "c": 17.301, "beta": 113.5}, "sites": [["C", "4e", 0.0092, 0.0918, 0.0765], ["C", "4e", 0.1385, 0.6933, 0.4994], ["C", "4e", 0.1537, 0.6094, 0.5785], ["C", "4e", 0.1767, 0.6007, 0.8932], ["C", "4e", 0.2715, 0.0898, 0.3495], ["H", "4e", 0.1703, 0.1917, 0.3003], ["H", "4e", 0.2533, 0.6825, 0.6291], ["H", "4e", 0.3519, 0.2495, 0.8882], ["O", "4e", 0.2581, 0.6095, 0.9786], ["N", "4e", 0.0229, 0.7313, 0.3571], ["Cl", "4e", 0.4235, 0.6456, 0.815]]}}, "values": {"formation_energy_eV_per_atom": -0.175, "energy_above_hull_meV_per_atom": 312, "cohesive_energy_eV_per_atom": 5.13, "band_gap_eV": 2.75, "gap_is_direct": false, "least_direct_gap_eV": 3.26, "density_g_per_cm3": 1.72, "volume_Å3_per_atom": 11.25, "magnetic_order": "none", "covalent_groups_of_non_metals_per_formula_unit": {"C10H6Cl2N2O2": 1}, "dimensions_of_bonding": 0, "is_polar": false, "nearest_neighbours_Å": {"C–H": 1.08, "C–N": 1.29, "C–O": 1.37, "C–Cl": 1.81}, "neighbours": {"C1": "1 N at 1.39 Å and 2 C at 1.39 and 1.41 Å", "C2": "1 O at 1.37 Å and 2 C at 1.38 and 1.41 Å", "C3": "1 H at 1.08 Å and 2 C at 1.38 and 1.39 Å (C–C–C 113°)", "C4": "1 N at 1.29 Å, 1 O at 1.37 Å and 1 C at 1.47 Å", "C5": "2 H at 1.09 Å (112° apart), 1 C at 1.47 Å and 1 Cl at 1.81 Å (C–C–Cl 110°)", "H1, H2 and H3": "1 C at 1.08 to 1.09 Å", "O": "2 C at 1.37 Å (104° apart)", "N": "2 C at 1.29 and 1.39 Å (105° apart)", "Cl": "1 C at 1.81 Å"}, "lowest_mixture_of_other_formulas": [{"formula": "NH4Cl", "space_group": "P-43m", "share_of_atoms": 0.409, "formation_energy_eV_per_atom": -0.706, "structure_is_from": "the Materials Project"}, {"formula": "C", "share_of_atoms": 0.402}, {"formula": "CO2", "space_group": "Pa-3", "share_of_atoms": 0.136, "formation_energy_eV_per_atom": -1.384, "structure_is_from": "the Materials Project"}, {"formula": "C2Cl6", "space_group": "Pnma", "share_of_atoms": 0.03, "formation_energy_eV_per_atom": -0.301, "structure_is_from": "the Materials Project"}, {"formula": "N2", "space_group": "P4_2/mnm", "share_of_atoms": 0.023, "formation_energy_eV_per_atom": -0.047, "structure_is_from": "the Materials Project"}], "energy_above_that_mixture_meV_per_atom": 312}, "measured": ["Measured at 173 K: a = 7.458 Å, b = 4.364 Å, c = 17.301 Å and β = 113.50° (Journal of Organic Chemistry, 2011; COD 4026676). The relaxed volume is 4.1% smaller. In the measured cell, the relaxed fractional coordinates put every atom but H within 0.09 Å of its measured place, and every H within 0.19 Å. A measured place of H is often rough, above all where it was found with X-rays, which hardly see H and put it too near the atom that it is bonded to.", "Measured: volume 11.74 Å³/atom (173 K, diffraction)."], "notes_on_the_results": {"notes": ["DFT reaches this structure both by itself and after a learned potential has taken the relaxation's first steps. No distortion of lower symmetry was looked for, except any that an order of spins or orbitals brings, so the crystal may be unstable against one.", "The strongest bonds, judged by their lengths, form separate C₁₀H₆O₂N₂Cl₂ groups, and the shortest contact between those is H–N at 2.32 Å. Between atoms other than H it is C–C at 3.29 Å.", "No moments survive from a start with parallel spins.", "The band gap is indirect, from the zone-boundary point k = (0.5, 0.5, −0.5) to the zone-boundary point k = (0.5, 0, 0). The least direct gap lies at a point near k = (0.49, 0.36, 0.01). Here k is in the reciprocal axes of the conventional cell."]}, "run_times": {"relaxation_and_ground_state": ["The learned potential PET-MAD, first guess at the structure, which DFT may not use (44 atoms): 20 s on 4 vCPUs (Intel Xeon).", "r²SCAN+rVV10 single point, 2 runs (44 atoms, 18 k-points, spin-polarised): 9 to 12 s each on 16 vCPUs (AMD EPYC).", "r²SCAN+rVV10 relaxation, 4 runs (44 atoms): from 15 s (12 k-points, 10 steps) to 27 s (18 k-points, 15 steps) on 16 vCPUs (AMD EPYC), summing to 74 s.", "r²SCAN+rVV10 single point with band energies, 3 runs (44 atoms, 24 k-points): from 8 s (bands at 46 k-points) to 13 s (bands at 57 k-points) on 16 vCPUs (AMD EPYC), summing to 31 s.", "Together these used 35 vCPU-minutes."]}}